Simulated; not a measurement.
{"formula": "Sc3Ni8Ag", "space_group": "R3m", "property": "orbital make-up of the electronic states", "method": {"name": "r²SCAN, with Löwdin's projections of the states", "program": "our DFT code", "known_error": "In our tests on 61 crystals, our DFT code and VASP agreed within 0.05 eV on a centre and 1 point on a share nine times in ten, but another choice of orbitals often changes a share by 10 to 60% of itself, and typically moves a centre by 0.1 eV, or by 0.3 for an early metal's d and 0.7 for a metal's p."}, "notes": ["Our DFT code projects the states on free atoms' orbitals, made orthogonal by Löwdin's method, and our own script averages over energy, so counts and shares are approximate."], "caution": "The crystal's structure or ground state is in some doubt; see the notes after the results.", "structure": {"cell": {"a": 4.811, "c": 23.639}, "sites": [["Sc", "3a", 0, 0, 0], ["Sc", "3a", 0, 0, 0.1294], ["Sc", "3a", 0, 0, 0.5126], ["Ni", "3a", 0, 0, 0.3183], ["Ni", "3a", 0, 0, 0.818], ["Ni", "9b", 0.1665, 0.8335, 0.4024], ["Ni", "9b", 0.1683, 0.8317, 0.9006], ["Ag", "3a", 0, 0, 0.6329]], "relaxed_in": "r²SCAN", "starting_structure": "a calculated one from the Open Quantum Materials Database"}, "values": {"filled_shells": null, "shares_at_the_fermi_level_percent": null}, "ground_state": {"method": "r²SCAN", "program": "our DFT code", "energy_above_hull_meV_per_atom": 0, "magnetic_order": "ferromagnetic", "kind_of_order_is_decided_in_this_method": false}, "notes_on_the_results": {"notes": ["A run for this analysis departs from the ground state's: a moment differs by 0.23 μB. So one of the two isn't converged, or they are in different states. For that reason its figures, which follow, don't count as the crystal's values. Filled states per atom, of the shells that this analysis covers, with their centre, and in brackets their mean energies around the 10% and the 90% mark: Sc 3d, 2.0 electrons at −2.34 eV (−4.67 to −0.46); Ni 3d, 8.9 electrons at −1.94 eV (−3.46 to −0.63); Ag 4d, 9.8 electrons at −5.17 eV (−5.71 to −3.19). Energies are from the Fermi level, and states are counted down to −12 eV, or −17 for Sc 3d. A shell may have gaps between its marks, and a little weight in a distant band can pull either one far out. The d shell of Sc is wide enough to take in part of its neighbours' states, so its count can be too high.", "A run for this analysis departs from the ground state's: a moment differs by 0.23 μB. So one of the two isn't converged, or they are in different states. For that reason its figures, which follow, don't count as the crystal's values. States at the Fermi level, per eV and per atom of each element: Sc 3d 0.351, Ni 3d 0.800 and Ag 4d 0.036. So the states there are 12% Sc 3d, 73% Ni 3d and 15% in other orbitals. The d shell of Sc is wide enough to take in part of its neighbours' states, so its share can be too high. All the states, of both spins, per eV and atom: 0.735 at the Fermi level. Below it they average 1.105 over 0.3 eV and 1.730 over 1.5 eV, and above it 0.525 and 0.658. Within 1.5 eV of the Fermi level, and averaged over about 0.1 eV, that density is highest (2.94) at −1.00 eV, and stays above half of that from −2.93 to −0.63 eV, which reaches beyond those 1.5 eV. It is lowest (0.47) at +1.00 eV.", "The remaining notes are on the crystal's structure and ground state.", "DFT often gives a metal weak moments that the real one lacks, so this one's may not be real."]}, "run_times": {"this_property": ["Our DFT code, r²SCAN single point with density of states, 2 runs (12 atoms, 16×16×16 k-mesh for the density of states, spin-polarised): 4.2 min (9×9×9 k-mesh) and 8.9 min (13×13×13 k-mesh) on 16 vCPUs (AMD EPYC)."]}}